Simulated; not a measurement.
{"formula": "Zr2Al", "space_group": "P6_3/mmc", "property": "Bader charges", "method": {"name": "r²SCAN, with Bader's analysis of the density", "program": "our DFT code", "known_error": "In our tests on over 100 crystals, our DFT code's and VASP's mean charges of an element differed by 0.01 e in the median, and by about 0.3 e at most, in perchlorates, where our DFT code's match a calculation with all the electrons."}, "notes": ["A Bader charge is not an oxidation state: in a salt it's usually smaller, and in an alloy it also counts how the atoms share the space.", "Our own script averages the atoms' charges, and gives any maximum of the density on a bond between two like atoms of a non-metal or metalloid to those atoms.", "Electrons between the atoms, as in an electride, count as an atom's unless the density has a maximum there."], "caution": "The crystal's structure or ground state is in some doubt; see the notes after the results.", "values": {"mean_charges_e": {"Zr": 0.65, "Al": -1.3}, "mean_basin_volumes_Å3": {"Zr": 18.9, "Al": 23.9}}, "structure": {"cell": {"a": 4.899, "c": 5.937}, "sites": [["Zr", "2a", 0, 0, 0], ["Zr", "2c", "1/3", "2/3", 0.25], ["Al", "2d", "1/3", "2/3", 0.75]], "relaxed_in": "r²SCAN", "starting_structure": "a calculated one from the Materials Project"}, "ground_state": {"method": "r²SCAN", "program": "our DFT code", "energy_above_hull_meV_per_atom": 11, "magnetic_order": "none"}, "notes_on_the_results": {"notes": ["The remaining notes are on the crystal's structure and ground state.", "Learned potentials relaxed some other structures of this formula and put them higher, and DFT didn't calculate them, so one may still be lower."]}, "run_times": {"this_property": ["Our DFT code, r²SCAN single point with Bader charges (6 atoms, 900 k-points): 8 s on 4 vCPUs (AMD EPYC)."]}}